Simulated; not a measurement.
{"formula": "Cs2NaCrAs2", "space_group": "Ibam", "property": "magnetocrystalline anisotropy and orbital moments", "method": {"name": "r²SCAN with spin–orbit coupling, in the projected form, by second variation, summed by tetrahedra", "program": "dft", "known_error": "On 20 ferromagnetic metals in our tests, given their measured structures and orders, it had the measured easy direction for 16 and the anisotropy constant within a factor of two for 10, but another order can reverse its sign. r²SCAN has no unique form for spins that can tilt. On 60 random magnets with small cells, in the DFT code but with smearing, older PAW data and coarser k-meshes, the spin–orbit part in its multicollinear form, which we trust less, differed from the projected form's by a median of 21%, and had the other sign for 6. In the projected form, second variation came within 10% of self-consistent runs for 56 of the 58 of those that had both."}, "notes": ["The anisotropy is for 0 K, and includes the dipolar energy. We haven't tested the orbital moments against measurements.", "The remaining notes are on the crystal's structure and ground state.", "r²SCAN+rVV10 can give a metal moments that are too large, or that the real one lacks, and can choose the wrong order."], "caution": "The crystal's structure or ground state is in some doubt; see the notes after the results.", "values": {"anisotropy_constant_MJ_per_m3": 0.017, "anisotropy_energy_meV_per_magnetic_atom": 0.019, "easy_axis": "b", "hard_axis": "c", "direction_is_clear_of_the_k_point_error": true, "spin_magnetisation_T": 0.19, "orbital_moments_μB": {"spins along b": {"Cr": -0.018, "As": 0.006}, "spins along a": {"Cr": -0.019, "As": 0.006}}}, "structure": {"cell": {"a": 6.806, "b": 16.248, "c": 6.603}, "sites": [["Cs", "8j", 0.2166, 0.178, 0], ["Na", "4a", 0, 0, 0.25], ["Cr", "4b", 0.5, 0, 0.25], ["As", "8j", 0.1966, 0.4172, 0]], "relaxed_in": "r²SCAN+rVV10", "starting_structure": "a calculated one, made by putting other elements into a structure from the Materials Project or the Crystallography Open Database and relaxing it with the learned potential PET-OMat"}, "ground_state": {"method": "r²SCAN+rVV10", "program": "dft", "energy_above_hull_meV_per_atom": 0, "magnetic_order": "ferromagnetic", "kind_of_order_is_decided_in_this_method": false}, "notes_on_the_results": {"notes": ["Spin–orbit coupling is added to the collinear state by second variation. In r²SCAN the spin moments within atomic spheres are Cr 3.15, As −0.17 μB.", "The easiest direction is b. Spins along a cost 0.0190 meV per magnetic atom more, and along c, the hardest, 0.1523. The barrier between the first two is K = 0.0166 MJ/m³, to within about 0.0007 from the k-points and how they are summed.", "In meV per magnetic atom, the energy along a less that along b is made of +0.0223 from spin–orbit coupling in second variation with smearing, +0.0016 from removing the smearing and −0.0050 from the dipolar fields between the atoms (without a sample's shape). Half the change in each element's spin–orbit energy is Cs −0.0106, Na −0.0005, Cr +0.0030, As +0.0328. That splits what two elements cause together equally between them, and would add up to the first part if second order were exact.", "Orbital moments are means over a site's atoms, projected on orthogonalised (Löwdin) atomic orbitals, in second variation, and positive where parallel to the atom's spin.", "The anisotropy field 2|K|/M would be 0.218 T and the hardness 0.75, but no field, magnetic hardness or energy product is given as a value where μ₀M is under 0.2 T.", "The dipolar part is summed over the spin density of the run without spin–orbit coupling. It leaves out each atom's field on itself, taking an atom to be all the points that lie nearest to it. With touching spheres as the atoms, it would be −0.0044 meV per magnetic atom, in place of −0.0050.", "In its projected form, r²SCAN sees the spin density only along the direction that is being tested, so a tilt of the spins away from that direction has no exchange field.", "The finest k-mesh has 1,024 points. The directions' energies are summed on it by tetrahedra, which have no smearing but converge more slowly with the k-mesh. The density, the spin and orbital moments and the elements' shares have a Gaussian smearing of 0.1 eV. The PAW data and the cutoff, of 528 eV, are the defaults of the DFT code.", "The remaining notes are on the crystal's structure and ground state.", "The magnetic order is undecided, since the lowest states are too close to rank with confidence."]}, "run_times": {"this_property": ["r²SCAN single point (12 atoms, 128 k-points, spin-polarised): 34 s on 8 vCPUs (Intel Xeon).", "NumPy and SciPy, dipolar sum over the spin density: 12 s on 8 vCPUs (Intel Xeon).", "r²SCAN single point with force-theorem magnetic anisotropy, continued from the converged state, 2 runs (12 atoms, 128 k-points, spin-polarised): 2.1 min and 6.2 min (1,024-point k-mesh for the non-self-consistent bands) on 8 vCPUs (Intel Xeon).", "Together these used 72 vCPU-minutes."]}}